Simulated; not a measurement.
{"formula": "Hf3NbC4", "space_group": "Cmmm", "property": "electric field gradients and quadrupole couplings", "method": {"name": "r²SCAN", "program": "dft", "known_error": "In our tests on 74 crystals, 83 quadrupole couplings of various elements lay typically 10% from the measured ones, and within 25% four times in five, though small ones can be far off."}, "notes": ["The gradients are for atoms at rest. Vzz is the tensor's principal value of largest size. A coupling is the size of eQVzz/h, for the isotope's tabulated quadrupole moment Q (Stone, IAEA, INDC(NDS)-0833, 2021). A site's number counts its element's sites in the structure's order.", "Spin–orbit coupling is left out, which can move the gradients at and beside Hf. In our tests it moved some heavy elements' by next to nothing, and Bi's in Bi₂Se₃ by over half."], "caution": "Some of these results are doubtful; see the notes after them.", "values": {"sites": {"Hf1": {"Vzz_1e21_V_per_m2": 3.45, "asymmetry": 0.75, "isotope": "177Hf", "quadrupole_coupling_size_MHz": 281, "highest_NQR_line_MHz": 56.7}, "Hf2": {"Vzz_1e21_V_per_m2": 3.36, "asymmetry": 0.81, "isotope": "177Hf", "quadrupole_coupling_size_MHz": 274, "highest_NQR_line_MHz": 54.6}, "Nb": {"Vzz_1e21_V_per_m2": 2.14, "asymmetry": 0.89, "Vzz_axis": "along c", "isotope": "93Nb", "quadrupole_coupling_size_MHz": 16.5, "highest_NQR_line_MHz": 2.57}, "C1": {"Vzz_1e21_V_per_m2": -0.21, "asymmetry": 0.21}, "C2": {"Vzz_1e21_V_per_m2": 0.1, "asymmetry": 0.38}}}, "structure": {"cell": {"a": 6.51, "b": 9.177, "c": 3.25}, "sites": [["Hf", "2a", 0, 0, 0], ["Hf", "4f", 0.25, 0.25, 0.5], ["Nb", "2b", 0.5, 0, 0], ["C", "4h", 0.255, 0, 0.5], ["C", "4i", 0, 0.2529, 0]], "relaxed_in": "r²SCAN", "starting_structure": "a calculated one from the Alexandria database"}, "ground_state": {"method": "r²SCAN", "program": "dft", "energy_above_hull_meV_per_atom": 1, "magnetic_order": "none"}, "notes_on_the_results": {"notes": ["By Löwdin's projections, Nb's d orbitals hold 3.79 electrons, and dxy + dx²−y² − (dxz + dyz)/2 − dz² is +0.03, with z along the axis of Vzz. These counts move charge from anions to cations, so they compare only between sites with like neighbours, and to about 0.03 electron. A positive imbalance makes Vzz more positive, but uneven p orbitals, which aren't counted, often outweigh it.", "At Hf1, Hf2, C1 and C2, a coarser mesh of k-points may change the gradient by up to a quarter, or by 0.04 × 10²¹ V/m² where it is small.", "Where the asymmetry is near 1, Vzz's sign and axis say little."]}, "run_times": {"this_property": ["r²SCAN single point with electric field gradients, 2 runs (8 atoms): 13 s (2,000 k-points) and 20 s (3,888 k-points) on 16 vCPUs (AMD EPYC).", "r²SCAN single point (8 atoms, 960 k-points): 30 s on 4 vCPUs (AMD EPYC).", "Together these used 11 vCPU-minutes."]}}